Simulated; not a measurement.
{"formula": "Cu2CoF8", "space_group": "P-1", "property": "electric field gradients and quadrupole couplings", "method": {"name": "r²SCAN+U+rVV10 (U = 3 eV on Cu and 2.3 eV on Co)", "program": "dft", "known_error": "In our tests on 74 crystals, none a known magnet or with a U, 83 quadrupole couplings lay typically 10% from the measured ones, but small ones can be far off, and in four salts with nearly degenerate d orbitals Fe's Mössbauer splittings were mostly 1.6 to 3 times too large."}, "notes": ["The gradients are for atoms at rest. Vzz is the tensor's principal value of largest size. A coupling is the size of eQVzz/h, for the isotope's tabulated quadrupole moment Q (Stone, IAEA, INDC(NDS)-0833, 2021). A site's number counts its element's sites in the structure's order.", "The gradients are those of the magnetic state, whose order, uneven filling of the orbitals or slight distortion can give a site a gradient or an asymmetry that the structure's symmetry forbids. Where it makes a site's atoms differ, the largest is given. An NQR line leaves out the hyperfine field of that order, which would split it.", "The remaining notes are on the crystal's structure and ground state.", "In our tests on five chlorides and bromides, the gap in r²SCAN with a U was up to 1.5 eV too narrow. We have tested no fluoride, whose gap may be several eV too narrow.", "r²SCAN+U+rVV10 can choose the wrong magnetic order, or give one to a crystal that really has none.", "Where Cu is beyond divalent, the gap and the moments can be false: r²SCAN with a U gave both to LaCuO₃, whose films are paramagnetic metals (Wang et al., arXiv:2504.07369, 2025).", "With a U, an order of the d orbitals can distort a crystal far more than it really does."], "caution": "The crystal's structure or ground state is in some doubt; see the notes after the results.", "structure": {"cell": {"a": 4.779, "b": 5.129, "c": 5.431, "alpha": 88.77, "beta": 76.53, "gamma": 84.52}, "sites": [["Cu", "2i", 0.4785, 0.2718, 0.3606], ["Co", "1a", 0, 0, 0], ["F", "2i", 0.2214, 0.1425, 0.1885], ["F", "2i", 0.2467, 0.6782, 0.9608], ["F", "2i", 0.2719, 0.605, 0.4573], ["F", "2i", 0.2866, 0.0774, 0.6806]], "relaxed_in": "r²SCAN+U+rVV10 (U = 3 eV on Cu and 2.3 eV on Co)", "starting_structure": "a calculated one from the Alexandria database"}, "values": {"sites": {"Cu": {"Vzz_1e21_V_per_m2": 14.6, "asymmetry": 0.48, "Vzz_axis": "towards a neighbouring F", "isotope": "63Cu", "quadrupole_coupling_size_MHz": 77.6, "highest_NQR_line_MHz": 40.3}, "Co": {"Vzz_1e21_V_per_m2": 19.0, "asymmetry": 0.54, "isotope": "59Co", "quadrupole_coupling_size_MHz": 193, "highest_NQR_line_MHz": 40.2}, "F1": {"Vzz_1e21_V_per_m2": 16.7, "asymmetry": 0.07}, "F2": {"Vzz_1e21_V_per_m2": -9.54, "asymmetry": 0.73}, "F3": {"Vzz_1e21_V_per_m2": -11.8, "asymmetry": 0.63}, "F4": {"Vzz_1e21_V_per_m2": -11.1, "asymmetry": 0.53}}}, "ground_state": {"method": "r²SCAN+U+rVV10", "program": "dft", "energy_above_hull_meV_per_atom": 84, "magnetic_order": "antiferromagnetic"}, "notes_on_the_results": {"notes": ["By Löwdin's projections, Cu's d orbitals hold 8.96 electrons, and dxy + dx²−y² − (dxz + dyz)/2 − dz² is +0.41, with z along the axis of Vzz. These counts move charge from anions to cations, so they compare only between sites with like neighbours, and to about 0.03 electron. A positive imbalance makes Vzz more positive, but uneven p orbitals, which aren't counted, often outweigh it.", "The remaining notes are on the crystal's structure and ground state.", "The crystal's relaxation began in space group C2/m with 11 atoms in the primitive cell, and didn't keep that symmetry.", "The electrons with a U may settle in several states, and this is the lowest that a search found in this cell."]}, "run_times": {"this_property": ["r²SCAN+U+rVV10 single point with electric field gradients (22 atoms, 150 k-points, spin-polarised): 51 s on 16 vCPUs (AMD EPYC).", "r²SCAN+U+rVV10 single point (22 atoms, 150 k-points, spin-polarised): 43 s on 16 vCPUs (AMD EPYC).", "Together these used 25 vCPU-minutes."]}}